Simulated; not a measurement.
{"formula": "C3H6O2", "space_group": "P2_1/c", "property": "spin–orbit splittings at the band edges", "method": {"name": "r²SCAN with spin–orbit coupling", "program": "dft", "known_error": "In our tests on 11 semiconductors with no atom heavier than tellurium, r²SCAN's split-off energies were typically 5% under the measured ones (in Carrier and Wei, arXiv:cond-mat/0403409), while its gaps are usually too narrow, and its spin splittings have had only one test against measurement (Sakano et al., arXiv:1205.3005)."}, "notes": ["The bands, and so the gap, were made self-consistent with spin–orbit coupling, with no atom moved.", "The crystal has an inversion, which with time reversal keeps every level twofold, so no band's spins are split.", "Coordinates of k are in the reciprocal axes of the conventional cell.", "The remaining notes are on the crystal's structure and ground state.", "In a crystal of molecules, the gap in r²SCAN+rVV10 was typically 35 to 45% narrower than by G₀W₀ in our tests."], "values": {"r²SCAN_gap_without_the_coupling_eV": 5.49, "r²SCAN_gap_with_the_coupling_eV": 5.49, "valence_top_at": "Γ", "conduction_bottom_at": "zone-boundary point k = (0.5, 0, 0)", "valence_spin_splitting_meV": 0, "valence_spin_splitting_coefficient_α_eV_Å": 0, "conduction_spin_splitting_meV": 0, "conduction_spin_splitting_coefficient_α_eV_Å": 0}, "structure": {"cell": {"a": 3.803, "b": 8.885, "c": 10.681, "beta": 88.33}, "sites": [["C", "4e", 0.0683, 0.0844, 0.1431], ["C", "4e", 0.2135, 0.1849, 0.2441], ["C", "4e", 0.3308, 0.1013, 0.3569], ["H", "4e", -0.0218, 0.1522, 0.0653], ["H", "4e", 0.0166, 0.2335, 0.7776], ["H", "4e", 0.1523, 0.5171, 0.3209], ["H", "4e", 0.2682, 0.0066, 0.1065], ["H", "4e", 0.4091, 0.6201, 0.9925], ["H", "4e", 0.4339, 0.2535, 0.2092], ["O", "4e", 0.261, 0.5323, 0.8764], ["O", "4e", 0.4864, 0.6834, 0.0657]], "relaxed_in": "r²SCAN+rVV10", "starting_structure": "a measured one from the Crystallography Open Database"}, "ground_state": {"method": "r²SCAN+rVV10", "program": "dft", "energy_above_hull_meV_per_atom": 90, "magnetic_order": "none"}, "notes_on_the_results": {"notes": ["Without the coupling, neither edge is a threefold level that lies clear of the other bands, so no split-off energy is given.", "The remaining notes are on the crystal's structure and ground state.", "Its volume ends 10% smaller than in the measured structure from which it began. The calculation leaves out thermal and zero-point expansion."]}, "run_times": {"this_property": ["r²SCAN single point (44 atoms, 24 k-points): 12 s on 4 vCPUs (AMD EPYC).", "r²SCAN single point (44 atoms, 120 k-points): 9 s on 16 vCPUs (AMD EPYC).", "r²SCAN single point with band energies, 2 runs (44 atoms, 24 k-points): 6 s (bands at 20 k-points) and 12 s (bands at 87 k-points) on 16 vCPUs (AMD EPYC).", "r²SCAN+SOC single point with band energies (44 atoms, 24 k-points, with a search for the band edges over many further k-points): 20 s on 16 vCPUs (AMD EPYC).", "Together these used 13 vCPU-minutes."]}}